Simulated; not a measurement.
{"formula": "Zr2RhB6", "space_group": "Pbam", "property": "relaxed structure and formation energy", "method": {"name": "r²SCAN", "program": "dft", "known_error": "On alloys and other crystals with few anions or none in our tests, it missed measured formation enthalpies by 0.05 eV per atom and volumes by 1.5% on average. Its competing phases and elements may have used any of our builds. Put on one zero, their energies agreed within 0.13 meV per atom in nine of ten, but about one magnetic run in fifty ended in another state."}, "notes": ["A learned potential took the relaxation's first steps, and DFT finished it. No distortion of lower symmetry was looked for, except any that an order of spins or orbitals brings, so the crystal may be unstable against one.", "The hull is built from a list of measured and predicted phases of these elements, in the same method. Most of those were relaxed by a learned potential and then loosely by DFT, which in a few left the potential's cell as it was.", "In our tests the cohesive energies of 22 transition metals missed by 0.4 eV per atom on average, and a compound carries its elements' errors in proportion.", "The states at the Fermi level are averaged over about 0.1 eV.", "A label such as Zr1 counts that element's sites, in the structure's order.", "The formation energy is relative to ω-Zr (lower in r²SCAN than its usual form), fcc Rh and α-rhombohedral B.", "Our list of phases has no other structure of this formula, so none was compared."], "structure": {"cell": {"a": 9.018, "b": 11.285, "c": 3.456}, "sites": [["Zr", "4g", 0.0544, 0.1286, 0], ["Zr", "4g", 0.1768, 0.4117, 0], ["Rh", "4g", 0.1425, 0.6782, 0], ["B", "4h", 0.0211, 0.2889, 0.5], ["B", "4h", 0.0517, 0.5631, 0.5], ["B", "4h", 0.1052, 0.9715, 0.5], ["B", "4h", 0.1337, 0.8184, 0.5], ["B", "4h", 0.2014, 0.2396, 0.5], ["B", "4h", 0.2487, 0.0774, 0.5]], "relaxed_in": "r²SCAN", "before_relaxation": {"source": "a calculated one from the Open Quantum Materials Database", "space_group": "Pbam", "cell": {"a": 9.039, "b": 11.313, "c": 3.464}, "sites": [["Zr", "4g", 0.0544, 0.1284, 0], ["Zr", "4g", 0.1777, 0.4116, 0], ["Rh", "4g", 0.142, 0.6776, 0], ["B", "4h", 0.0214, 0.289, 0.5], ["B", "4h", 0.0515, 0.563, 0.5], ["B", "4h", 0.1046, 0.9716, 0.5], ["B", "4h", 0.1334, 0.8185, 0.5], ["B", "4h", 0.2017, 0.2396, 0.5], ["B", "4h", 0.2487, 0.0772, 0.5]]}}, "values": {"formation_energy_eV_per_atom": -0.765, "energy_above_hull_meV_per_atom": 40, "cohesive_energy_eV_per_atom": 6.76, "band_gap_eV": 0.0, "states_at_fermi_level_per_eV_per_atom": 0.21, "unenhanced_sommerfeld_coefficient_mJ_per_K2_per_mol_of_atoms": 0.49, "density_g_per_cm3": 6.61, "volume_Å3_per_atom": 9.77, "magnetic_order": "none", "dimensions_of_bonding": 3, "is_polar": false, "nearest_neighbours_Å": {"B–B": 1.7, "Rh–B": 2.29, "Zr–B": 2.49}, "neighbours": {"Zr1": "12 B at 2.49 to 2.53 Å, 2 Rh at 2.79 and 2.81 Å and 6 Zr at 3.06 to 3.46 Å", "Zr2": "14 B at 2.61 to 2.70 Å, 3 Rh (1 at 3.02, 1 at 3.05 and 1 at 3.10 Å) and 6 Zr at 3.38 to 3.76 Å", "Rh": "10 B at 2.29 to 2.34 Å and 5 Zr at 2.79 to 3.10 Å", "B1, B2, B4 and B5": "3 B at 1.70 to 1.88 Å, 2 Rh at 2.30 to 2.34 Å and 4 Zr at 2.49 to 2.70 Å", "B3": "3 B (1 at 1.75, 1 at 1.76 and 1 at 2.00 Å, the nearest two 124° apart) and 6 Zr (4 at 2.52 and 2 at 2.70 Å)", "B6": "3 B (1 at 1.76, 1 at 1.81 and 1 at 1.88 Å), 2 Rh at 2.29 Å and 4 Zr (2 at 2.53 and 2 at 2.63 Å)"}, "shortest_distances_of_other_pairs_Å": {"Rh–Rh": 3.46}, "lowest_mixture_of_other_formulas": [{"formula": "ZrB2", "space_group": "P6/mmm", "share_of_atoms": 0.667, "formation_energy_eV_per_atom": -1.063, "structure_is_from": "the Materials Project"}, {"formula": "RhB", "space_group": "P6_3/mmc", "share_of_atoms": 0.222, "formation_energy_eV_per_atom": -0.435, "structure_is_from": "the Materials Project"}, {"formula": "B", "share_of_atoms": 0.111}], "energy_above_that_mixture_meV_per_atom": 40}, "notes_on_the_results": {"notes": ["No lower state came from starting with parallel or opposed spins."]}, "run_times": {"relaxation_and_ground_state": ["The learned potential PET-MAD, first guess at the structure, which DFT may not use (36 atoms): 13 s on 4 vCPUs (AMD EPYC).", "r²SCAN single point, 12 runs: from 9 s (36 atoms, 96 k-points, light settings) to 47 s (72 atoms, 54 k-points, spin-polarised, light settings) on 16 vCPUs, summing to 4.6 min.", "r²SCAN relaxation (36 atoms, 126 k-points, 6 steps): 24 s on 16 vCPUs (Intel Xeon).", "r²SCAN single point with band energies (36 atoms, 144 k-points, bands at 137 k-points): 35 s on 16 vCPUs (Intel Xeon).", "Together these used 90 vCPU-minutes."]}}